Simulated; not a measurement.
{"formula": "Pb2MgBr6", "space_group": "C2/m", "property": "spin–orbit splittings at the band edges", "method": {"name": "r²SCAN with spin–orbit coupling", "program": "dft", "known_error": "In our tests on 11 semiconductors with no atom heavier than tellurium, r²SCAN's split-off energies were typically 5% under the measured ones (in Carrier and Wei, arXiv:cond-mat/0403409), while its gaps are usually too narrow, and its spin splittings have had only one test against measurement (Sakano et al., arXiv:1205.3005)."}, "notes": ["The bands, and so the gap, were made self-consistent with spin–orbit coupling, with no atom moved.", "The crystal has an inversion, which with time reversal keeps every level twofold, so no band's spins are split.", "Coordinates of k are in the reciprocal axes of the conventional cell.", "The remaining notes are on the crystal's structure and ground state.", "Without spin–orbit coupling, the gap in r²SCAN+rVV10 of a halide of Tl or Pb is typically about 10% too narrow.", "With spin–orbit coupling a gap in r²SCAN+rVV10 is usually too narrow, so it needn't be nearer the real one than the gap without."], "caution": "The crystal's structure or ground state is in some doubt; see the notes after the results.", "values": {"r²SCAN_gap_without_the_coupling_eV": 3.38, "r²SCAN_gap_with_the_coupling_eV": 2.83, "valence_top_at": "zone-boundary point k = (1, 0, 0)", "conduction_bottom_at": "zone-boundary point k = (1, 0, 0.5)", "valence_spin_splitting_meV": 0, "valence_spin_splitting_coefficient_α_eV_Å": 0, "conduction_spin_splitting_meV": 0, "conduction_spin_splitting_coefficient_α_eV_Å": 0}, "structure": {"cell": {"a": 15.21, "b": 4.074, "c": 8.636, "beta": 88.85}, "sites": [["Pb", "4i", 0.3791, 0, 0.6077], ["Mg", "2a", 0, 0, 0], ["Br", "4i", -0.0352, 0, 0.3041], ["Br", "4i", 0.2506, 0, 0.3148], ["Br", "4i", 0.385, 0, 0.9538]], "relaxed_in": "r²SCAN+rVV10", "starting_structure": "a calculated one from the Alexandria database"}, "ground_state": {"method": "r²SCAN+rVV10", "program": "dft", "energy_above_hull_meV_per_atom": 27, "magnetic_order": "none"}, "notes_on_the_results": {"notes": ["Without the coupling, neither edge is a threefold level that lies clear of the other bands, so no split-off energy is given.", "The remaining notes are on the crystal's structure and ground state.", "The crystal's relaxation moved far from the starting structure."]}, "run_times": {"this_property": ["r²SCAN single point, 2 runs (9 atoms): 6 s (40 k-points) and 23 s (162 k-points) on 4 vCPUs (Intel Xeon).", "r²SCAN single point with band energies (9 atoms, 40 k-points, bands at 86 k-points): 9 s on 16 vCPUs (Intel Xeon).", "r²SCAN single point with band energies, 2 runs (9 atoms, 40 k-points): 7 s (bands at 23 k-points) and 12 s (bands at 22 k-points) on 4 vCPUs (Intel Xeon).", "r²SCAN+SOC single point with band energies (9 atoms, 40 k-points, with a search for the band edges over many further k-points): 8 s on 16 vCPUs (Intel Xeon).", "Together these used 7.7 vCPU-minutes."]}}